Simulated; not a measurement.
{"formula": "Tl2U3O8(IO3)4", "space_group": "P-1", "property": "spin–orbit splittings at the band edges", "method": {"name": "r²SCAN with spin–orbit coupling", "program": "dft", "known_error": "In our tests on 11 semiconductors with no atom heavier than tellurium, r²SCAN's split-off energies were typically 5% under the measured ones (in Carrier and Wei, arXiv:cond-mat/0403409), while its gaps are usually too narrow, and its spin splittings have had only one test against measurement (Sakano et al., arXiv:1205.3005)."}, "notes": ["The bands, and so the gap, were made self-consistent with spin–orbit coupling, with no atom moved.", "The crystal has an inversion, which with time reversal keeps every level twofold, so no band's spins are split.", "Coordinates of k are in the reciprocal axes of the conventional cell.", "The remaining notes are on the crystal's structure and ground state.", "Where empty 5f levels set the gap, that in r²SCAN can be far narrower than a hybrid functional's, and we haven't tested it against measurement.", "With spin–orbit coupling a gap in r²SCAN is usually too narrow, so it needn't be nearer the real one than the gap without."], "structure": {"cell": {"a": 7.073, "b": 8.039, "c": 9.109, "alpha": 91.47, "beta": 105.33, "gamma": 91.61}, "sites": [["Tl", "2i", 0.2485, 0.5918, 0.8409], ["U", "1a", 0, 0, 0], ["U", "2i", 0.4482, 0.0784, 0.8049], ["I", "2i", 0.1248, 0.7996, 0.3798], ["I", "2i", 0.293, 0.3495, 0.4366], ["O", "2i", 0.0437, 0.287, 0.4403], ["O", "2i", 0.0517, 0.2097, 0.0769], ["O", "2i", 0.0898, 0.5997, 0.2836], ["O", "2i", 0.1053, 0.1032, 0.7086], ["O", "2i", 0.2291, 0.9078, 0.2383], ["O", "2i", 0.3093, 0.9862, 0.986], ["O", "2i", 0.3489, 0.5224, 0.5741], ["O", "2i", 0.4253, 0.1874, 0.5549], ["O", "2i", 0.4266, 0.8683, 0.7246], ["O", "2i", 0.4647, 0.2917, 0.876]], "relaxed_in": "r²SCAN", "starting_structure": "a measured one from the Crystallography Open Database"}, "values": {"r²SCAN_gap_without_the_coupling_eV": 2.16, "r²SCAN_gap_with_the_coupling_eV": 1.77, "valence_top_at": "zone-boundary point k = (0, 0.5, −0.5)", "conduction_bottom_at": "zone-boundary point k = (−0.5, 0.5, 0.5)", "valence_spin_splitting_meV": 0, "valence_spin_splitting_coefficient_α_eV_Å": 0, "conduction_spin_splitting_meV": 0, "conduction_spin_splitting_coefficient_α_eV_Å": 0}, "ground_state": {"method": "r²SCAN", "program": "dft", "energy_above_hull_meV_per_atom": 0, "magnetic_order": "none"}, "notes_on_the_results": {"notes": ["Without the coupling, neither edge is a threefold level that lies clear of the other bands, so no split-off energy is given."]}, "run_times": {"this_property": ["r²SCAN+SOC single point with band energies (29 atoms, 24 k-points, with a search for the band edges over many further k-points): 61 min on 16 vCPUs (AMD EPYC)."]}}